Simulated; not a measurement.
{"formula": "FeAl2B2", "space_group": "P4/mbm", "property": "phonon-limited electrical resistivity", "method": {"name": "An attempt at harmonic phonons and their coupling to the electrons by linear response in r²SCAN, without spin–orbit coupling, and then at the Boltzmann equation, whose result our own script scales to the converged plasma energy", "program": "dft", "known_error": "In our tests it gave 0.35 to 1.6 times the measured resistivities of 37 compounds, and typically 0.85 times."}, "notes": ["The remaining notes are on the crystal's structure and ground state.", "r²SCAN puts the magnetic metals Cr, Fe and Co too low in energy beside many of their compounds, so one that has been made can seem unstable, most of all where that element is among its competing phases.", "r²SCAN can give a metal moments that are too large, or that the real one lacks, and can choose the wrong order."], "caution": "Some of these results are doubtful; see the notes after them.", "values": {"resistivity_300K_microohm_cm": null}, "structure": {"cell": {"a": 5.497, "c": 3.153}, "sites": [["Fe", "2a", 0, 0, 0], ["Al", "4h", 0.1855, 0.6855, 0.5], ["B", "4g", 0.3906, 0.8906, 0]], "relaxed_in": "r²SCAN", "starting_structure": "a calculated one from the Alexandria database"}, "ground_state": {"method": "r²SCAN", "program": "dft", "energy_above_hull_meV_per_atom": 68, "magnetic_order": "antiferromagnetic", "kind_of_order_is_decided_in_this_method": false}, "notes_on_the_results": {"notes": ["No value is given. The ground state has moments, which a run in PBEsol didn't keep, and this calculation is of the crystal without them.", "The run's numbers follow all the same. They may be far off.", "The DFT code relaxed the crystal again in r²SCAN, where its volume is 0.7% smaller. Linear response gave its harmonic phonons and their coupling to the electrons, on a mesh that stands for a supercell 11 Å wide. The electrons' smearing of 0.4 eV, with which the phonons were calculated, can hide a weak charge-density wave. For the sums over the Fermi surface, the phonons and their coupling were interpolated onto a much denser mesh.", "By the Boltzmann equation, phonons give a perfect crystal 26.4 μΩ cm at 300 K, as the inverse of its mean conductivity. It is 36.2 in the plane of a and b, and 17.1 along c.", "Carriers, in r²SCAN: a plasma energy of 3.42 eV, 0.31 states per eV per atom at the Fermi level, and a root mean square speed of 0.37 × 10⁶ m/s. The plasma energy is a root mean square over directions. It is 2.92 in the plane of a and b, and 4.24 along c.", "Scattering: λ = 0.34, and λ_tr = 0.35 with each collision counted by how much it turns the current. Half of λ_tr comes from phonons under 26.2 meV. The lifetime, by Drude's formula, is 15.8 fs.", "In μΩ cm, the resistivity is 1207 λ_tr over the square of the plasma energy in eV, times 0.82 for how fully 300 K excites the phonons, and times 0.90 for the rest: the current favours the states that scatter least, and the bands change within kT of the Fermi level. With only the temperature and the phonons' excitation changed, as in Ziman's formula, it rises by 0.438% per K at 300 K, and falls to 2.22 μΩ cm at 77 K, where that formula errs high. Half of the resistivity at 77 K comes from phonons under 22.1 meV.", "The mean free path, weighted by the current, is 8.22 nm. A square wire 8 nm wide along c, the best of three directions at right angles, would have 31.9 μΩ cm, if its walls scatter every electron diffusely. Wires in other directions may differ: in our two tests on cubic metals, they gave up to 7% more in NiAl, and about twice as much in ReO₃.", "By Drude's formula, the resistivity is scaled from the plasma energy on the Fermi surface's mesh to the converged one. The mean free path isn't scaled, and its change with the mesh isn't given. With an eighth of the points on the mesh for the Fermi surface, the resistivity comes out within 1%, and the wire's differs by under 1%. The full mesh's density of states is within 3% of the converged one. The phonons' own mesh wasn't refined. At q = (0, 0, 0.5), q = (0.5, 0, 0) and q = (0.5, 0.5, 0.5) in the reciprocal axes of the cell that is given, where a distortion would double the primitive cell, the phonons are merely interpolated, so an instability there could be missed.", "The remaining notes are on the crystal's structure and ground state.", "The magnetic order is undecided, since the lowest states are too close to rank with confidence."]}, "run_times": {"this_property": ["r²SCAN single point, 2 runs (10 atoms): 5 s (90 k-points) and 9 s (900 k-points) on 4 vCPUs (AMD EPYC).", "r²SCAN relaxation (10 atoms, 384 k-points, 6 steps): 15 s on 4 vCPUs (AMD EPYC).", "r²SCAN DFPT electron–phonon coupling with its ground state, Boltzmann resistivity and Eliashberg equations (10 atoms, 324 k-points, 12-point q-mesh, 6,144-point fine k- and q-mesh): 59 min on 32 vCPUs (AMD EPYC).", "Together these used 32 vCPU-hours."]}}